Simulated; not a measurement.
{"formula": "CsRa2Nb3O10", "space_group": "P4/mmm", "property": "refractive index and optical absorption", "method": {"name": "r²SCAN by independent particles, moved to HSE06's gap, without excitons, local fields, phonons or spin–orbit coupling", "program": "dft", "known_error": "In our tests on 54 crystals with direct gaps over 1.2 eV, it missed the refractive index measured below the gap by 3% on average, while Abbe numbers were about a quarter too high, and absorption near the edge was often only half the measured."}, "notes": ["The onsets share the error of HSE06's gap. In our tests on 25 oxides of early transition metals to which it gave 2 to 4 eV, HSE06 missed the measured gap, mostly an edge of absorption, by 0.4 eV on average, and was usually too wide.", "The remaining notes are on the crystal's structure and ground state.", "Nearly all the compounds of Ra from which the hull is built are copies of like elements' compounds, so a missing competing phase is likelier than usual.", "The gap in r²SCAN is typically 20 to 30% too narrow, by our tests.", "With spin–orbit coupling a gap in r²SCAN is usually too narrow, so it needn't be nearer the real one than the gap without."], "caution": "Some of these results are doubtful; see the notes after them.", "structure": {"cell": {"a": 3.983, "c": 16.223}, "sites": [["Cs", "1a", 0, 0, 0], ["Ra", "2g", 0, 0, 0.3557], ["Nb", "1d", 0.5, 0.5, 0.5], ["Nb", "2h", 0.5, 0.5, 0.2032], ["O", "2e", 0, 0.5, 0.5], ["O", "2h", 0.5, 0.5, 0.0955], ["O", "2h", 0.5, 0.5, 0.3785], ["O", "4i", 0, 0.5, 0.2281]], "relaxed_in": "r²SCAN", "starting_structure": "a guess, made by putting other elements into another crystal's structure, with its cell estimated from like compounds, by learned potentials and a fit to DFT's volumes"}, "values": {"refractive_index_at_long_wavelengths": 2.08, "electronic_permittivity": 4.33, "refractive_index_at_589_nm": 2.14, "birefringence_at_long_wavelengths": 0.011, "birefringence_at_589_nm": 0.004, "abbe_number": 24, "onset_of_direct_absorption_at_1_per_μm_eV": 3.77, "onset_above_band_gap_eV": 0.9, "onset_of_direct_absorption_at_10_per_μm_eV": 4.16, "direct_absorption_at_589_nm_per_μm": 0, "efficiency_of_an_ideal_solar_cell_0.5_μm_thick_by_direct_absorption_percent": 0.6}, "ground_state": {"method": "r²SCAN", "program": "dft", "energy_above_hull_meV_per_atom": 9, "magnetic_order": "none"}, "notes_on_the_results": {"notes": ["Every transition is moved up by 0.90 eV, which makes the least direct gap 3.21 eV, as in HSE06. The band gap in HSE06 is 2.87 eV, and without phonons nothing is absorbed between the two.", "The transition across r²SCAN's least direct gap, at Z, is forbidden or nearly so: its Kane energy 2|p|²/m is under 0.01 eV. The first transition at that point whose mean Kane energy is 1 eV or more lies 0.75 eV higher.", "Direct absorption that is under 1 per μm, but can still matter in a thick piece, begins at the least direct gap of 3.21 eV.", "Some polarisation reaches 1 per μm at 3.54 eV, and at 4.85 eV all of them do, a spread of 1.31 eV. By axis, it is first reached at 3.54 eV across c and 4.85 eV along c. In between, the strongest absorption falls back to 1.0 per μm, at 3.68 eV.", "Up to 10 eV, the mean ε₂, smoothed by 0.1 eV, has peaks of 5.8 at 6.6 eV, 3.4 at 7.3 eV and 3.4 at 8.1 eV.", "Sunlight (AM1.5G) offers 2.6 mA/cm² above the band gap of 2.87 eV, of which a film 500 nm thick on a mirror, with no reflection at its front, absorbs 0.2 by direct transitions. With only the radiative loss of a perfect absorber with that gap, a film's efficiency would be 0.6%. With so indirect a gap a real film also absorbs with a phonon's help, as silicon does, and could be far more efficient.", "Spin–orbit coupling, which is left out, narrows the least direct gap by 0.22 eV, and may move the onsets by as much."]}, "run_times": {"this_property": ["HSE06 single point with band energies (16 atoms, 36 k-points, bands at 4 k-points): 17 s on 32 vCPUs (Intel Xeon).", "r²SCAN single point with independent-particle optics, 2 runs (16 atoms, 64 k-points): 12 s (1 k-point for the optics, 50 empty bands) and 6.5 min (78 empty bands, k·p interpolation between the k-points) on 4 vCPUs.", "Together these used 36 vCPU-minutes."]}}